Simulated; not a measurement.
{"formula": "CoCu2Al8", "space_group": "C2/m", "property": "optical response and colour of a metal", "method": {"name": "r²SCAN", "program": "dft", "known_error": "In our tests on 21 metals, its reflectance near 633 nm missed the measured one by 4 percentage points in the median, but by 19 to 28 in copper, TiN and AuAl₂, and in an earlier test by 38 in VN."}, "notes": ["The spectrum is that of independent particles, without local fields or spin–orbit coupling. The free electrons' damping isn't calculated, but taken as 0.1 eV. The transitions between bands are smeared by 0.1 eV, and their lifetimes, which would smooth peaks and dips, are left out.", "A reflectance is a flat surface's at normal incidence, and the colour is that of its mirror reflection in daylight. They and ε are means over polarisations. The film is free-standing and has that mean ε, and the sunlight is AM1.5G. The sphere is far smaller than the wavelength, and a value for a range is a mean over photon energy. The dip is the lowest clear local minimum from 390 to 750 nm, and its place is only rough.", "The lowest plasmon is taken as the first energy at which ε₁ rises through zero with an ε₂ under 2, or under 5 if that zero is sharp. The strongest peak of energy loss can lie far higher. Over 8 eV ε₁ often grazes zero, so the plasmon can be many eV wide, and another zero could have counted. Its energy hasn't been tested against measurement.", "The remaining notes are on the crystal's structure and ground state.", "r²SCAN puts the magnetic metals Cr, Fe and Co too low in energy beside many of their compounds, so one that has been made can seem unstable, most of all where that element is among its competing phases."], "structure": {"cell": {"a": 16.434, "b": 4.081, "c": 5.052, "beta": 106.75}, "sites": [["Co", "2a", 0, 0, 0], ["Cu", "4i", 0.3187, 0, 0.2583], ["Al", "4i", 0.0862, 0, 0.4629], ["Al", "4i", 0.1472, 0, 1.014], ["Al", "4i", 0.2646, 0, 0.6845], ["Al", "4i", 0.4692, 0, 0.2128]], "relaxed_in": "r²SCAN", "starting_structure": "a calculated one from the Alexandria database"}, "values": {"unscreened_plasma_energy_of_free_electrons_eV": 4.83, "least_unscreened_plasma_energy_over_polarisations_eV": 4.07, "polarisation_of_plasmon_and_onset": "in the direction in which the crystal conducts best", "lowest_plasmon_eV": 16.54, "interband_onset_eV": null, "reflectance_percent": {"450 nm": 66, "550 nm": 64, "633 nm": 66, "650 nm": 66}, "permittivity_at_633_nm": {"ε1": -8.4, "ε2": 31}, "dip_in_reflectance": {"wavelength_nm": 550, "reflectance_percent": 64}, "interband_ε2": {"0.5 eV": 78, "0.75 eV": 73, "1 eV": 63, "1.25 eV": 52, "1.5 eV": 42, "2 eV": 30, "3 eV": 21, "5 eV": 6.1}, "plasmonic_quality_−ε1/ε2_at_633_nm": 0.27, "colour_CIELAB": {"L*": 84, "a*": 1, "b*": -1, "C*": 1}, "sunlight_absorbed_by_an_opaque_piece_percent": 31, "daylight_through_a_10_nm_film_percent": 13, "width_of_hyperbolic_range_eV": 0.0, "absorption_of_a_small_sphere_in_water_um2_per_um3": {"400 to 700 nm": 9.5, "700 to 1350 nm": 3.0}, "mean_interband_ε2_from_800_to_2500_nm": 62}, "ground_state": {"method": "r²SCAN", "program": "dft", "energy_above_hull_meV_per_atom": 108, "magnetic_order": "none"}, "notes_on_the_results": {"notes": ["The free electrons' plasma energy is 4.83 eV (5.4 along b, 5.0 nearly perpendicular to the ab plane and 4.1 at 4° from a). The plasmon is given for light polarised in the direction in which the crystal conducts best. With the transitions between bands, the lowest plasmon lies at 16.54 eV, where that polarisation's ε₁ rises through zero and ε₂, with the free electrons' part, is 0.31.", "For light polarised in the direction in which the crystal conducts best, the ε₂ of the transitions between bands is already over 1 at 0.3 eV, the lowest energy that is looked at, so no onset is given. A clear window, in which it stays under 1 just above the plasmon, is looked for only where the plasmon lies under 5 eV.", "At 633 nm, depending on the polarisation, the reflectance runs from 63 to 71%, a contrast of 7 points by the unrounded values.", "The absorption of a small sphere of it in water has no strong, clear peak between 0.5 and 5 eV, but rises to 64 μm² per μm³ by 5 eV. The sphere's plasmon needs ε₁ near −3.5 and a small ε₂.", "From 0.51 eV to 1.17 eV, ε₁ is negative for one polarisation and positive for another. But to count as hyperbolic it has to be larger in size than ε₂ in both, and no such range is 0.05 eV wide. Within that stretch it comes nearest at 0.86 eV, where ε is −14 + 72i along b and 7.7 + 70i nearly perpendicular to the bc plane."]}, "run_times": {"this_property": ["r²SCAN single point with independent-particle optics (11 atoms, 405 k-points, 96 bands, k·p interpolation between the k-points): 50 s on 16 vCPUs (AMD EPYC)."]}}